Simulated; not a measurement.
{"formula": "Ca4Ir", "space_group": "I4_1/amd", "property": "surface energy and work function", "of": {"face": "(1 0 1)", "termination": "Ca, with Ca at 0.71 Å and 2 Ca at 1.04 Å beneath it as cut"}, "method": {"name": "r²SCAN on a slab", "program": "dft", "known_error": "In our r²SCAN tests, work functions were 0.2 eV too low on average and up to 0.7 (37 faces of 16 crystals), and five elements' mean surface energies within 21% of measurement; compounds' are untested."}, "notes": ["The surface stress is rough: in our test on one face of a metal, it went from 0.8 to 1.9 N/m with the mesh and the thickness.", "The cut breaks 5.4 Ca–Ca (3.28 to 3.56 Å) and 3.6 Ca–Ir (3.15 Å) bonds per nm², for the two new faces together.", "The slab is bare and stoichiometric. A learned potential (PET-OMat) chose its cut and starting positions, from which r²SCAN relaxed it. A reconstruction may have been missed, and no other thickness was tried.", "The values leave out spin–orbit coupling."], "values": {"surface_energy_J_per_m2": 0.43, "work_function_eV": 2.76, "tensile_surface_stress_averaged_over_directions_N_per_m": 0.5, "outer_atoms_move_out_from_slab_middle_A": {"Ca": 0.06}}, "structure": {"origin_choice": 2, "cell": {"a": 9.048, "c": 8.205}, "sites": [["Ca", "16h", 0, 0.0531, 0.1914], ["Ir", "4a", 0, 0.75, 0.125]], "relaxed_in": "r²SCAN", "starting_structure": "a calculated one, made by putting other elements into a structure from the Materials Project or the Crystallography Open Database and relaxing it with the learned potential PET-OMat", "slab": {"atoms": 30, "thickness_A": 18.2, "surface_cell": {"a": 7.6, "b": 7.6, "gamma": 106.9}}}, "ground_state": {"method": "r²SCAN", "program": "dft", "energy_above_hull_meV_per_atom": 0, "magnetic_order": "none"}, "run_times": {"this_property": ["The learned potential PET-OMat, first guess at the structure, which DFT may not use (10 atoms): 8 s on 4 vCPUs (AMD EPYC).", "The learned potential PET-OMat, screening and relaxations of candidate slabs, 3 runs (at most 112 atoms): from 26 s (1 face) to 4.0 min (13 faces) on 16 vCPUs (AMD EPYC), summing to 5.6 min.", "r²SCAN relaxation in a fixed cell, 4 runs (cell with vacuum): from 47 s (20 atoms, 25 k-points, 4 steps) to 81 s (30 atoms, 16 k-points, 5 steps) on 16 vCPUs (Intel Xeon), summing to 4.1 min.", "r²SCAN single point, 7 runs: from 32 s (10 atoms, 704 k-points) to 1.7 min (30 atoms, 36 k-points, cell with vacuum) on 16 vCPUs (Intel Xeon), summing to 7.0 min.", "Together these used 4.5 vCPU-hours.", "These runs were for 4 cuts of its faces together."]}}